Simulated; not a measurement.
{"title": "A matched pair for the selective deposition of Mo: MoOF₄, with SiMe₃(NMe₂) as the inhibitor, on Mo(110) and on SiO₂", "precursor": "MoOF₄ [tetrafluorooxomolybdenum]", "inhibitor": "SiMe₃(NMe₂) [(dimethylamino)trimethylsilane]", "co-reactant": "H₂ [hydrogen]", "series": ["Selective deposition: each precursor, after SiMe₃(NMe₂) [(dimethylamino)trimethylsilane], on two surfaces. The first is bare Mo(110), and the second is amorphous SiO₂ with 4.1 OH per nm²", "Selective deposition: MoOF₄ [tetrafluorooxomolybdenum], after each inhibitor, on two surfaces. The first is bare Mo(110), and the second is amorphous SiO₂ with 4.1 OH per nm²"], "method": "Plane-wave PAW DFT, on periodic slabs. Learned potentials quenched any glass and proposed the poses and paths, and r²SCAN+rVV10 refined the lowest, so it gives the structures, bond lengths and charges. The other functionals' energies are single points on those structures, with hybrids only where the slab has a gap. A lower pose or path may exist, and only a few sorts of first reaction were searched. On a layer those were up to three sorts at what is left of the surface, and one attack on the inhibitor.", "known_errors": "Such calculations failed our test of whether they predict a measured selectivity. A kinetic rule, which we fixed beforehand, turned their energies into a call of growth on one surface, on the other, or with no selectivity. It was right for 22 of 50 published cases (44%), where always saying “no selectivity” is right for 25. Of the 25 selective cases it got 6 and had 3 backwards, and it called 9 of the other 25 selective. Where all the functionals agreed it was right for 19 of 38. On 24 further cases it got 11, as does that same guess. This tests the slabs, the energies and that rule together, and says nothing of any one energy's accuracy. The simpler comparisons of rates that are given here weren't tested themselves, and neither they nor the methods' agreement should be read as a forecast of whether or where a film grows. Each surface is one small, ideal patch, which is taken to stay as it is. A rate is that of the most reactive site that was found, however scarce, so a face with few such sites can seem as reactive as one with many. Steps, grain boundaries, dirt, later reactions, the precursor's decomposition in the gas and the growth of nuclei are left out, so a ratio of first steps' rates isn't a film's selectivity. This method's transition states missed our check against measurements: r²SCAN+rVV10 put 18 of 19, mostly of small molecules on silicon and metals, lower against the gas than experiments do, and was off by 0.38 eV on average (76% of their mean size, or 3.7 decades in a rate at 250 °C), and rev-vdW-DF2 by 0.30 eV (59%). A second check judged r²SCAN+rVV10's mean errors by pass marks that we fixed beforehand. Its measurements are mostly of small molecules, and its desorptions mostly of weakly bound ones, near 200 K. The 55 free-energy barriers to desorption from metals were 22% off, mostly too high, which passes, but is no better than guessing one value for all (rev-vdW-DF2 was 30% off, mostly too low, and misses). Without Au and Ag r²SCAN+rVV10's error is 32%, which would miss. The 31 on bare oxides and graphite were 18% off, which passes (rev-vdW-DF2 was 29% off, and misses). The 20 prefactors of desorption were 1.5 decades off, mostly too high, which only just passes, but is no better than guessing one value for all. The 16 free-energy barriers to a first reaction on metals were 26% off, mostly too low, which misses (rev-vdW-DF2 was 26% off, mostly too low, and misses). The 14 free-energy barriers to a layer's decomposition on metals were 51% off, mostly too high, which misses, and is no better than guessing one value for all (rev-vdW-DF2 was 50% off, and misses). The worst was four times too high, in a perfect layer that left its fragments no free site, and 3 more layers gave no value. The 10 chances that a precursor reacts at a collision were 4.2 decades off, too high in 8, which misses, and is no better than guessing one value for all (rev-vdW-DF2 was 4.0 decades off, too high in 8, and misses). About half of those references are our estimates from the dose that saturates a face, whereas the calculation is for its best site. The 12 chances that H₂ or CH₄ reacts at a collision with a metal were 1.6 decades off, too high in 12, which passes (rev-vdW-DF2 was 1.0 decades off, too high in 10, and passes). The 43 full layers' densities were 27% off, which misses. On metals the outcome was right for 42 of 43 molecules that react on heating, and 18 of 27 that leave whole, which misses. Another 5 of its slowest cases hadn't ended. No rate was checked for a precursor of Mo, Ru or Hf, on a native oxide, or for any precursor on a layer. The SiO₂ slab isn't in its lowest form. The values here count from the slab as it was prepared, unless they say otherwise.", "definitions": "Energies are electronic ones, in eV, with no zero-point term. A binding energy, a top and a reaction energy count from the surface and the molecule apart, and are negative where they lie lower. A reaction's top is its highest saddle, or what stands in for one, and its products may lie higher still. Its barrier is that top above the whole molecule's bound state, as it's given. No barrier was searched between that state and the gas or a path's start, so the desorption barrier is taken as the binding's size. A reaction's values are those of the site where its path was followed, and its product may lie lower at another. A table of the fastest reaction's rates takes each method's own fastest at each temperature. But on a layer each reaction's way in from the gas was followed too, and gives the top where it's the harder step. A layer's loss counts from the intact layer, with any co-reactant apart. It's that of one of the better-held molecules, so a weaker one may go sooner, and the last ones later. A method that has no value for it is given r²SCAN+rVV10's in the fates. Those and the uptakes are a freshly dosed layer's, before any co-reactant. A star marks what is bound to the surface, and ·H a molecule or ligand that has taken up a hydrogen.", "rates": {"about": "Rates are by transition-state theory, from each named method's energies on r²SCAN+rVV10's structures, with a value for each temperature. The spread is the range of the methods' logarithms. rev-vdW-DF2 and optB88-vdW are close kin, so their agreement shows little. Gases are ideal, with their translation, rigid rotation, symmetry number and spin. Calculated vibrations are r²SCAN+rVV10's harmonic ones, of the whole molecule and of the surface's light atoms that it engages. A small imaginary one counts as real, and any under 50 cm⁻¹ is raised to that. Vibrations from the clean face are r²SCAN+rVV10's harmonic ones for the same sort of state without the inhibitor, so they leave out any entropy that crowding takes. Estimated vibrations come from a rule of ours, which turns a gas's rigid motions into soft vibrations and is fitted to calculated ones, so their prefactors are only typical ones. On 919 calculated states, most of them outside that fit, it misses the free energy's thermal part by 12% on average (about 13-fold in a rate at 280 °C), and by far more with bulky ligands, so it's shifted to match a like calculated state where there is one. Every site is taken to cover 0.2 nm², to match the calculated one, to ignore its neighbours and to trap each molecule that strikes it while it's empty. Desorption follows from that by detailed balance. “At once” marks a constant over kT/h, about 10¹³ s⁻¹, where this theory fails and no spread is given. A reaction's rate is how fast an unreacted site is converted for good, if that were its only reaction. A product can fall back until its by-product leaves, or until a further step uses it up, which is assumed to take a second. Only the time that a site spends unreacted is counted, so a rate can exceed that step's. A reaction with no barrier, whose product lies below the bound molecule, is taken straight from the gas, with no wait as that molecule, so its rate is an upper limit. A layer's group that leaves as a molecule counts as lost only once it's in the gas. An H atom that splits off an arriving molecule on a metal is assumed not to return. The rate includes the wait for a molecule, so it can't exceed the collisions, and methods that all reach that limit may still differ on the barrier. Tunnelling, other conformers and a weakly bound molecule's free gliding are left out, so the spread isn't the whole error. These are single steps on an ideal face, and not rates of growth.", "celsius": [250, 400, 550], "pressures_Pa": {"precursor": 10, "inhibitor": 100, "co-reactant": 100}}, "surfaces": {"Mo(110)": {"is": "bare Mo(110)", "work_function_eV": {"r²SCAN+rVV10": 4.74}}, "SiO₂": {"is": "amorphous SiO₂ with 4.1 OH per nm²", "note": "This is one patch of 1.5 nm² of one glass, whose sites differ from each other and from other patches'. It has strained small rings, and hollows about 5 Å deep.", "slab's_band_edges_from_the_vacuum_eV": {"r²SCAN+rVV10": {"highest_filled": -8.15, "lowest_empty": -1.93}, "HSE06-D3(BJ)": {"highest_filled": -9.09, "lowest_empty": -1.75}}}}, "precursor_on_the_clean_surfaces": {"Mo(110)": {"cell": "1.12 nm², 64 atoms before the gas, 3×3 k-points and 570 eV", "whole_molecule": "No adsorbed state in which it stays whole is given.", "fastest_reaction_by_r²SCAN+rVV10_at_400_C": {"equation": "MoOF₄ → MoOF₃* + F*", "doubts": ["Some of these results are doubtful; see the notes after them."], "sort": "scission of its Mo–F bond", "bader_charge_of_the_gas's_atoms_at_its_end_e": -2.09, "reaction_energy_eV": {"r²SCAN+rVV10": -4.78, "rev-vdW-DF2": -4.22, "optB88-vdW": -4.32, "spread": "0.56 eV (12%)"}, "vibrations": "calculated", "notes_on_the_results": {"doubts": ["No barrier was found on the path to its product, so its rate is an upper limit.", "Its reaction energy is that of a lower form of the product, to which no way was calculated."]}}, "other_reactions": [{"equation": "MoOF₄ → MoF₄* + O*", "doubts": ["Some of these results are doubtful; see the notes after them."], "r²SCAN+rVV10": {"reaction_energy_eV": -5.01}, "notes_on_the_results": {"doubts": ["Another proposed path, which might be lower, came to nothing in DFT.", "One of its bonds parts where no saddle was located, so its saddle is that of another stage."]}}], "notes_on_the_results": {"doubts": ["No bound state of the whole molecule was found, as the poses that DFT relaxed reacted."]}}, "SiO₂": {"cell": "1.45 nm², 101 atoms before the gas, 1×1 k-points and 570 eV", "whole_molecule": {"held_by": "1 bond between its Mo and the face's O and 1 hydrogen bond between its F and the face's H", "shortest_distances_Å": {"its Mo to the face's O": 2.35, "its F to the face's H": 1.87}, "its_most_stretched_bond": "Mo–F, by 3%", "bader_charge_of_the_bound_molecule_e": -0.07, "binding_energy_eV": {"r²SCAN+rVV10": -1.06, "rev-vdW-DF2": -0.86, "optB88-vdW": -0.98, "HSE06-D3(BJ)": -0.99, "ωB97M-V": -1.02, "spread": "0.20 eV (19%)"}, "vibrations": "calculated", "desorption": {"log10_prefactor_per_second_at_400_C": 17.1, "log10_rate_constant_per_second": {"r²SCAN+rVV10": [8.1, 10.2, 11.4], "rev-vdW-DF2": [10.1, 11.7, 12.7], "optB88-vdW": [8.9, 10.7, 11.9], "HSE06-D3(BJ)": [8.8, 10.7, 11.8], "ωB97M-V": [8.5, 10.4, 11.6], "spread": [2.0, 1.5, 1.3]}}}, "fastest_reaction_by_r²SCAN+rVV10_at_400_C": {"equation": "O–H* + MoOF₄ → O–MoOF₃* + HF", "sort": "exchange of its F with the face's O–H", "lengths_at_its_top_Å": {"O–H, parting": 1.03, "H–F, forming": 1.41, "Mo–O, forming": 2.06}, "reaction_energy_with_the_by_product_in_the_gas_eV": {"r²SCAN+rVV10": -0.51, "rev-vdW-DF2": -0.34, "optB88-vdW": -0.46, "HSE06-D3(BJ)": -0.55, "ωB97M-V": -0.55, "spread": "0.21 eV (41%)"}, "desorption_barrier_of_the_by_product_eV": {"r²SCAN+rVV10": 0.29, "rev-vdW-DF2": 0.25, "optB88-vdW": 0.25, "HSE06-D3(BJ)": 0.2, "ωB97M-V": 0.18, "spread": "0.11 eV (38%)"}, "vibrations": "calculated", "log10_prefactor_per_second_at_400_C": 12.5}, "other_reactions": [{"equation": "O–H* + MoOF₄ → O–MoF₄(OH)*", "r²SCAN+rVV10": {"reaction_energy_eV": -0.4}, "notes_on_the_results": {"doubts": ["At 400 °C its product mostly falls back."]}}, {"equation": "MoOF₄ → MoOF₃* + F*, opening one of the face's Si–O bonds", "r²SCAN+rVV10": {"reaction_energy_eV": -1.48}, "notes_on_the_results": {"doubts": ["At 400 °C its product mostly falls back."]}}]}}, "inhibitor_on_the_clean_surfaces": {"Mo(110)": {"cell": "1.12 nm², 64 atoms before the gas, 3×3 k-points and 510 eV", "whole_molecule": {"held_by": "1 bond between its N and the face's Mo", "shortest_distances_Å": {"its N to the face's Mo": 2.45}, "its_most_stretched_bond": "Si–N, by 5%", "bader_charge_of_the_bound_molecule_e": -0.12, "binding_energy_eV": {"r²SCAN+rVV10": -1.33, "optB88-vdW": -1.15}, "vibrations": "calculated", "desorption": {"log10_prefactor_per_second_at_400_C": 18.3, "log10_rate_constant_per_second": {"r²SCAN+rVV10": [6.1, 8.9, 10.6], "rev-vdW-DF2": [8.4, 10.6, 12.0], "optB88-vdW": [7.9, 10.3, 11.7], "spread": [2.3, 1.7, 1.4]}}}, "fastest_reaction_by_r²SCAN+rVV10_at_400_C": {"equation": "SiMe₃(NMe₂) → C₅H₁₄NSi* + H*, by C–H scission", "doubts": ["Some of these results are doubtful; see the notes after them."], "sort": "scission of one of its C–H bonds", "lengths_at_its_top_Å": {"C–H, parting": 1.43}, "bader_charge_of_the_gas's_atoms_at_its_end_e": -1.11, "barrier_eV": {"r²SCAN+rVV10": 0.41, "rev-vdW-DF2": 0.4, "optB88-vdW": 0.48, "spread": "0.08 eV (20%)"}, "top_eV": {"r²SCAN+rVV10": -0.92, "rev-vdW-DF2": -0.7, "optB88-vdW": -0.67, "spread": "0.25 eV (27%)"}, "reaction_energy_eV": {"r²SCAN+rVV10": -2.35, "rev-vdW-DF2": -2.03, "optB88-vdW": -1.97, "spread": "0.38 eV (16%)"}, "vibrations": "calculated", "log10_prefactor_per_second_at_400_C": 12.0, "notes_on_the_results": {"doubts": ["By r²SCAN+rVV10 at 400 °C its H could return within a second, so its rate holds only if that H is carried off.", "Its reaction energy is that of a lower form of the product, to which no way was calculated."]}}, "log10_rate_of_the_fastest_reaction_per_site_per_second": {"r²SCAN+rVV10": [5.3, 5.2, 4.7], "rev-vdW-DF2": [5.3, 4.4, 3.5], "optB88-vdW": [5.2, 3.3]}, "other_reactions": [{"equation": "SiMe₃(NMe₂) → SiC₄H₁₂N* + CH₃*", "doubts": ["Some of these results are doubtful; see the notes after them."], "r²SCAN+rVV10": {"top_eV": -0.85, "reaction_energy_eV": -2.36}, "notes_on_the_results": {"doubts": ["At 400 °C its product mostly falls back.", "Its reaction energy is that of a lower form of the product, to which no way was calculated."]}}, {"equation": "SiMe₃(NMe₂) → SiMe₃* + NMe₂*", "doubts": ["Some of these results are doubtful; see the notes after them."], "r²SCAN+rVV10": {"reaction_energy_eV": -2.42}, "notes_on_the_results": {"doubts": ["No path was found.", "On its path the molecule comes near its periodic image, so the values include that contact."]}}]}, "SiO₂": {"cell": "1.45 nm², 101 atoms before the gas, 1×1 k-points and 540 eV", "whole_molecule": {"held_by": "1 hydrogen bond between its N and the face's H", "shortest_distances_Å": {"its N to the face's H": 1.61}, "its_most_stretched_bond": "Si–N, by 3%", "bader_charge_of_the_bound_molecule_e": 0.12, "binding_energy_eV": {"r²SCAN+rVV10": -1.08, "rev-vdW-DF2": -1.06, "optB88-vdW": -1.3, "HSE06-D3(BJ)": -1.18, "ωB97M-V": -1.06, "spread": "0.24 eV (22%)"}, "vibrations": "calculated", "desorption": {"log10_prefactor_per_second_at_400_C": 18.2, "log10_rate_constant_per_second": {"r²SCAN+rVV10": [8.8, 10.9, 12.2], "rev-vdW-DF2": [9.0, 11.1, 12.4], "optB88-vdW": [6.7, 9.3, 10.9], "HSE06-D3(BJ)": [7.9, 10.2, 11.7], "ωB97M-V": [9.1, 11.1, 12.4], "spread": [2.4, 1.8, 1.5]}}}, "fastest_reaction_by_r²SCAN+rVV10_at_400_C": {"equation": "O–H* + SiMe₃(NMe₂) → O–SiMe₃* + HNMe₂", "doubts": ["Some of these results are doubtful; see the notes after them."], "sort": "exchange of its NMe₂ with the face's O–H", "lengths_at_its_top_Å": {"O–H, parting": 2.16, "H–N, forming": 1.02, "Si–O, forming": 1.93}, "barrier_eV": {"r²SCAN+rVV10": 0.45, "rev-vdW-DF2": 0.48, "optB88-vdW": 0.43, "HSE06-D3(BJ)": 0.54, "ωB97M-V": 0.38, "spread": "0.16 eV (36%)"}, "top_eV": {"r²SCAN+rVV10": -0.64, "optB88-vdW": -0.87, "HSE06-D3(BJ)": -0.64, "ωB97M-V": -0.68}, "reaction_energy_with_the_by_product_in_the_gas_eV": {"r²SCAN+rVV10": -0.99, "rev-vdW-DF2": -0.92, "optB88-vdW": -1.02, "HSE06-D3(BJ)": -1.01, "ωB97M-V": -1.0, "spread": "0.10 eV (10%)"}, "desorption_barrier_of_the_by_product_eV": {"r²SCAN+rVV10": 0.51, "optB88-vdW": 0.66, "HSE06-D3(BJ)": 0.54, "ωB97M-V": 0.54}, "vibrations": "calculated", "log10_prefactor_per_second_at_400_C": 12.1, "notes_on_the_results": {"doubts": ["An approximate top stands in for its transition state, so its rate is rough.", "Its top is a saddle that a separate search of ours found, and wasn't converged again here."]}}, "log10_rate_of_the_fastest_reaction_per_site_per_second": {"r²SCAN+rVV10": [3.3, 2.4, 1.7], "rev-vdW-DF2": [2.8, 2.0, 1.4], "optB88-vdW": [5.1, 4.1, 3.2], "HSE06-D3(BJ)": [3.3, 2.3, 1.7], "ωB97M-V": [2.6, 2.0]}}}, "inhibitor_layers": {"Mo(110)": {"form": "a layer of SiC₅H₁₄N from SiMe₃(NMe₂), held by C–Mo and N–Mo bonds (SiMe₃(NMe₂) → SiC₅H₁₄N* + ½ H₂)", "molecules_in_the_cell": 3, "molecules_per_nm2": 2.0, "height_Å": 5.5, "bonds_to_the_face": {"C–Mo": {"for_each_molecule": 2.3, "mean_Å": 2.36}, "N–Mo": {"for_each_molecule": 1.0, "mean_Å": 2.44}}, "share_of_the_face_hidden_from_above": 0.82, "widest_opening_from_above_Å": 1.9, "widest_opening_with_one_missing_Å": 7.2, "energy_of_adding_the_first_eV": {"r²SCAN+rVV10": -1.64, "rev-vdW-DF2": -1.46, "optB88-vdW": -1.42, "spread": "0.22 eV (13%)"}, "loss_by_heat": {"equation": "C₅H₁₄NSi* → CH₂* + C₄H₁₂NSi*", "doubts": ["Only the scission of one of each molecule's Si–C bonds was searched. Its other bonds may part far sooner.", "Some of these results are doubtful; see the notes after them."], "top_eV": {"r²SCAN+rVV10": 0.28, "rev-vdW-DF2": 0.26, "optB88-vdW": 0.36, "spread": "0.10 eV (36%)"}, "reaction_energy_eV": {"r²SCAN+rVV10": -0.34, "rev-vdW-DF2": -0.27, "optB88-vdW": -0.13, "spread": "0.21 eV (62%)"}, "vibrations": "calculated and estimated", "log10_rate_of_crossing_its_top_per_molecule_per_second": {"r²SCAN+rVV10": [10.1, 10.6, 11.0], "rev-vdW-DF2": [10.3, 10.8, 11.1], "optB88-vdW": [9.4, 10.1, 10.5], "spread": [0.9, 0.7, 0.6]}, "notes_on_the_results": {"doubts": ["By r²SCAN+rVV10 at 400 °C its product mostly falls back, so its rate of crossing is an upper limit on its decomposing by this path.", "In C₅H₁₄NSi* → CH₂* + C₄H₁₂NSi* nothing was followed to the gas. Its products lie where the path ended, which may be far above their lowest places. So the molecule may decompose nearly as fast as it crosses that top."]}}, "loss_by_H₂": {"equation": "C₅H₁₄NSi* + H₂ → SiMe₃(NMe₂) + H*", "doubts": ["Some of these results are doubtful; see the notes after them."], "reaction_energy_with_the_by_product_in_the_gas_eV": {"r²SCAN+rVV10": 0.46, "rev-vdW-DF2": 0.46, "optB88-vdW": 0.58, "spread": "0.12 eV (26%)"}, "vibrations": "calculated", "notes_on_the_results": {"doubts": ["Its path passes through a minimum at -1.47 eV in r²SCAN+rVV10, and its rate includes the wait there, with another state's vibrations standing in for that minimum's.", "This is of H₂'s binding. The bound molecule has a bond far longer than in the gas (H–H, by 25%), so it's only loosely called whole.", "The layer is crowded, in that its weakest molecule gains 0.4 eV less than a lone one in r²SCAN+rVV10. Any one molecule's loss can relieve that, so a fast loss may only thin the layer."]}}}, "SiO₂": {"form": "a layer of SiC₃H₉ from SiMe₃(NMe₂), held by Si–O bonds, in place of some of the face's H (SiMe₃(NMe₂) + H* → SiC₃H₉* + C₂H₇N)", "molecules_in_the_cell": 4, "molecules_per_nm2": 2.8, "height_Å": 3.1, "bonds_to_the_face": {"Si–O": {"for_each_molecule": 1.0, "mean_Å": 1.67}}, "share_of_the_face_hidden_from_above": 0.79, "widest_opening_from_above_Å": 3.2, "widest_opening_with_one_missing_Å": 5.1, "face's_protons_left_in_the_cell": {"O–H": 2}, "energy_of_adding_the_first_eV": {"r²SCAN+rVV10": -1.06, "rev-vdW-DF2": -0.97, "optB88-vdW": -1.11, "HSE06-D3(BJ)": -1.12, "ωB97M-V": -1.06, "spread": "0.15 eV (14%)"}, "loss_by_heat": {"equation": "C₃H₉OSi* + H* → C₃H₁₀OSi", "doubts": ["Some of these results are doubtful; see the notes after them."], "top_eV": {"r²SCAN+rVV10": 1.49, "rev-vdW-DF2": 1.39, "optB88-vdW": 1.46, "HSE06-D3(BJ)": 1.59, "ωB97M-V": 1.52, "spread": "0.20 eV (13%)"}, "reaction_energy_with_the_by_product_in_the_gas_eV": {"r²SCAN+rVV10": 2.16, "rev-vdW-DF2": 1.95, "optB88-vdW": 2.21, "HSE06-D3(BJ)": 2.31, "ωB97M-V": 2.17, "spread": "0.36 eV (17%)"}, "vibrations": "calculated and estimated", "log10_rate_per_molecule_per_second": {"r²SCAN+rVV10": [-1.4, 2.0, 4.1], "rev-vdW-DF2": [-0.4, 2.7, 4.7], "optB88-vdW": [-1.5, 2.2, 4.3], "HSE06-D3(BJ)": [-2.5, 1.3, 3.5], "ωB97M-V": [-1.7, 1.8, 3.9], "spread": [2.1, 1.4, 1.2]}, "notes_on_the_results": {"doubts": ["Its top has no imaginary vibration among the atoms that were moved, so it's very flat, or needs more of the face to move.", "A path with a saddle 0.28 eV lower was passed over, for its poorer product or its other stages.", "The step C₃H₉OSi* + H* → C₃H₁₀OSi uses up a cell's 2 remaining acidic H, so by itself it can take at most 2 of its 4 molecules, and only thins the layer.", "The layer is crowded, in that its weakest molecule gains 0.4 eV less than a lone one in r²SCAN+rVV10. Any one molecule's loss can relieve that, so a fast loss may only thin the layer."]}}, "loss_by_H₂": {"equation": "C₃H₉Si* + H₂ → C₃H₁₀Si + H*", "doubts": ["Some of these results are doubtful; see the notes after them."], "reaction_energy_with_the_by_product_in_the_gas_eV": {"rev-vdW-DF2": 1.13, "optB88-vdW": 1.4, "HSE06-D3(BJ)": 1.21, "ωB97M-V": 1.29}, "vibrations": "calculated", "notes_on_the_results": {"doubts": ["The layer is crowded, in that its weakest molecule gains 0.4 eV less than a lone one in r²SCAN+rVV10. Any one molecule's loss can relieve that, so a fast loss may only thin the layer."]}}}}, "precursor_on_a_full_layer": {"Mo(110)": {"note": "These take the layer as given, though r²SCAN+rVV10 doesn't show it to stay at 250 or 400 or 550 °C.", "cell": "1.54 nm², with 151 atoms in the slab and its layer, 2×2 k-points and a cutoff of 570 eV", "doubts": ["Some of these results are doubtful; see the notes after them."], "not_searched": ["No further reaction was searched, since in the learned potential the precursor reacts freely with the face itself."], "whole_molecule": {"held_by": "bonding of its Mo to the face's Mo, bonding of its O to the face's Mo and bonding of its F to the face's Mo", "shortest_distances_Å": {"its O to the face's Mo": 2.03, "its Mo to the face's Mo": 2.43}, "height_of_its_Mo_above_the_undisturbed_layer's_highest_heavy_atom_Å": -2.5, "bader_charge_of_the_bound_molecule_e": -2.18, "binding_energy_eV": {"r²SCAN+rVV10": -3.78, "rev-vdW-DF2": -2.96, "optB88-vdW": -3.16, "spread": "0.82 eV (22%)"}, "vibrations": "estimated", "desorption": {"log10_prefactor_per_second_at_400_C": 17.2, "log10_rate_constant_per_second": {"r²SCAN+rVV10": [-18.2, -10.3, -5.3], "rev-vdW-DF2": [-10.2, -4.1, -0.2], "optB88-vdW": [-12.2, -5.6, -1.5], "spread": [8.0, 6.2, 5.1]}}}, "fastest_reaction_by_r²SCAN+rVV10_at_400_C": {"equation": "MoOF₄ → MoOF₃* + F*", "doubts": ["Some of these results are doubtful; see the notes after them."], "sort": "scission of its Mo–F bond", "lengths_at_its_top_Å": {"Mo–F, parting": 2.62}, "barrier_eV": {"r²SCAN+rVV10": 0.13, "rev-vdW-DF2": 0.04, "optB88-vdW": 0.07, "spread": "0.09 eV (69%)"}, "top_eV": {"r²SCAN+rVV10": -3.65, "rev-vdW-DF2": -2.92, "optB88-vdW": -3.09, "spread": "0.73 eV (20%)"}, "reaction_energy_eV": {"r²SCAN+rVV10": -3.8, "rev-vdW-DF2": -3.03, "optB88-vdW": -3.18, "spread": "0.77 eV (20%)"}, "vibrations": "from the clean face and estimated", "log10_prefactor_per_second_at_400_C": 13.2, "notes_on_the_results": {"doubts": ["By r²SCAN+rVV10 at 400 °C its product mostly falls back, so its rate rests on the assumed further step, and would be higher if that is quicker.", "The search moved inhibitors by up to 2.8 Å across the face, and the energies include that. No barrier to those moves was calculated, so the layer may block more than this shows."]}}, "log10_rate_of_the_fastest_reaction_per_site_per_second": {"r²SCAN+rVV10": [0.2, 0.2, 0.1], "rev-vdW-DF2": [0.7, 0.6, 0.5], "optB88-vdW": [0.1, 0.1, 0.1], "spread": [0.6, 0.5, 0.4]}, "notes_on_the_results": {"doubts": ["The search moved inhibitors by up to 2.6 Å across the face, and the energies include that. No barrier to those moves was calculated, so the layer may block more than this shows."]}}, "SiO₂": {"note": "These take the layer as given, though r²SCAN+rVV10 doesn't show it to stay at 400 or 550 °C.", "cell": "1.45 nm², with 149 atoms in the slab and its layer, 1×1 k-points and a cutoff of 570 eV", "doubts": ["Some of these results are doubtful; see the notes after them."], "not_searched": ["The clean face's reaction O–H* + MoOF₄ → O–MoF₄(OH)* wasn't searched here."], "whole_molecule": {"held_by": "no bond or hydrogen bond, going by distances", "shortest_distances_Å": {"its Mo to an inhibitor's C": 3.11}, "height_of_its_Mo_above_the_undisturbed_layer's_highest_heavy_atom_Å": 0.6, "bader_charge_of_the_bound_molecule_e": -0.06, "binding_energy_eV": {"r²SCAN+rVV10": -0.51, "rev-vdW-DF2": -0.4, "optB88-vdW": -0.58, "HSE06-D3(BJ)": -0.54, "ωB97M-V": -0.49, "spread": "0.18 eV (35%)"}, "vibrations": "estimated", "desorption": {"log10_rate_constant_per_second": {"r²SCAN+rVV10": [12.4, "at once", "at once"], "rev-vdW-DF2": ["at once", "at once", "at once"], "optB88-vdW": [11.7, 12.7, "at once"], "HSE06-D3(BJ)": [12.1, 13.0, "at once"], "ωB97M-V": [12.5, "at once", "at once"]}}}, "log10_rate_of_the_fastest_reaction_per_site_per_second": {"r²SCAN+rVV10": [-7.0, -5.6, -4.7], "rev-vdW-DF2": [-9.7, -7.7, -6.4], "optB88-vdW": [-7.3, -5.9, -4.9], "HSE06-D3(BJ)": [-8.5, -6.8, -5.7], "ωB97M-V": [-6.7, -5.4, -4.5], "spread": [3.0, 2.3, 1.9]}, "other_reactions": [{"equation": "O–H* + MoOF₄ → O–MoOF₃* + HF", "doubts": ["Its by-product was started where a simple model of dispersion holds it well, so it may bind more strongly elsewhere on the surface.", "Some of these results are doubtful; see the notes after them."], "r²SCAN+rVV10": {"top_eV": 0.86, "reaction_energy_with_the_by_product_in_the_gas_eV": 0.2}, "notes_on_the_results": {"doubts": ["Its saddle wasn't followed down to the reactants and the products."]}}, {"equation": "MoOF₄ → MoOF₃* + F*", "doubts": ["Some of these results are doubtful; see the notes after them."], "r²SCAN+rVV10": {"top_eV": 0.43, "reaction_energy_eV": -0.66}, "notes_on_the_results": {"doubts": ["At 400 °C its product mostly falls back.", "Its saddle wasn't followed down to the reactants and the products.", "Its product is a neutral MoHO₂F₃ with no bond to the face or the layer, which could desorb. That wasn't calculated, so its rate isn't that of anything's staying, and leaves out any escape before that product falls back."]}}], "notes_on_the_results": {"doubts": ["D3's coefficients for Mo switch near these structures, by a step of about 0.09 eV for each such atom, so HSE06-D3(BJ)'s values are less sure."]}}}, "precursor_on_a_layer_with_one_molecule_missing": {"Mo(110)": {"note": "These take the layer as given, though r²SCAN+rVV10 doesn't show it to stay at 250 or 400 or 550 °C.", "cell": "1.54 nm², with 130 atoms in the slab and its layer, 2×2 k-points and a cutoff of 570 eV", "not_searched": ["No further reaction was searched, since in the learned potential the precursor reacts freely with the face itself."], "whole_molecule": {"held_by": "bonding of its Mo to the face's Mo, bonding of its O to the face's Mo and bonding of its F to the face's Mo", "shortest_distances_Å": {"its O to the face's Mo": 2.1, "its Mo to the face's Mo": 2.47}, "height_of_its_Mo_above_the_undisturbed_layer's_highest_heavy_atom_Å": -2.8, "bader_charge_of_the_bound_molecule_e": -2.35, "binding_energy_eV": {"r²SCAN+rVV10": -4.46, "rev-vdW-DF2": -3.82, "optB88-vdW": -3.95, "spread": "0.64 eV (14%)"}, "vibrations": "estimated", "desorption": {"log10_prefactor_per_second_at_400_C": 17.2, "log10_rate_constant_per_second": {"r²SCAN+rVV10": [-24.7, -15.4, -9.5], "rev-vdW-DF2": [-18.5, -10.5, -5.5], "optB88-vdW": [-19.8, -11.5, -6.3], "spread": [6.2, 4.9, 4.0]}}}, "fastest_reaction_by_r²SCAN+rVV10_at_400_C": {"equation": "MoOF₄ → MoOF₃* + F*", "doubts": ["Some of these results are doubtful; see the notes after them."], "sort": "scission of its Mo–F bond", "reaction_energy_eV": {"r²SCAN+rVV10": -4.68, "rev-vdW-DF2": -4.03, "optB88-vdW": -4.17, "spread": "0.65 eV (14%)"}, "vibrations": "from the clean face and estimated", "notes_on_the_results": {"doubts": ["No barrier was found on the path to its product, so its rate is an upper limit.", "That nothing hinders its way from the gas is the learned potential's finding alone."]}}, "log10_rate_of_the_fastest_reaction_per_site_per_second": {"r²SCAN+rVV10": [4.1], "rev-vdW-DF2": [4.1], "optB88-vdW": [4.1]}, "other_reactions": [{"equation": "MoOF₄ → its products* (Mo–F parted)", "doubts": ["Some of these results are doubtful; see the notes after them."], "r²SCAN+rVV10": {"reaction_energy_eV": -4.62}, "notes_on_the_results": {"doubts": ["No barrier was found.", "That nothing hinders its way from the gas is the learned potential's finding alone."]}}]}, "SiO₂": {"note": "These take the layer as given, though r²SCAN+rVV10 doesn't show it to stay at 400 or 550 °C.", "cell": "1.45 nm², with 137 atoms in the slab and its layer, 1×1 k-points and a cutoff of 570 eV", "not_searched": ["The clean face's reaction O–H* + MoOF₄ → O–MoF₄(OH)* wasn't searched here."], "whole_molecule": {"held_by": "bonding of its Mo to the face's O", "shortest_distances_Å": {"its Mo to the face's O": 2.41}, "height_of_its_Mo_above_the_undisturbed_layer's_highest_heavy_atom_Å": -0.1, "bader_charge_of_the_bound_molecule_e": -0.08, "binding_energy_eV": {"r²SCAN+rVV10": -0.84, "rev-vdW-DF2": -0.63, "optB88-vdW": -0.82, "HSE06-D3(BJ)": -0.79, "ωB97M-V": -0.82, "spread": "0.21 eV (25%)"}, "vibrations": "estimated", "desorption": {"log10_prefactor_per_second_at_400_C": 17.1, "log10_rate_constant_per_second": {"r²SCAN+rVV10": [9.3, 11.0, 12.1], "rev-vdW-DF2": [11.3, 12.6, "at once"], "optB88-vdW": [9.5, 11.2, 12.3], "HSE06-D3(BJ)": [9.8, 11.4, 12.4], "ωB97M-V": [9.4, 11.2, 12.2], "spread": [2.0, 1.6, null]}}}, "fastest_reaction_by_r²SCAN+rVV10_at_400_C": {"equation": "O–H* + MoOF₄ → O–MoOF₃* + HF", "sort": "exchange of its F with the face's O–H", "lengths_at_its_top_Å": {"O–H, parting": 1.19, "H–F, forming": 1.2, "Mo–O, forming": 2.06}, "barrier_eV": {"r²SCAN+rVV10": 1.0, "rev-vdW-DF2": 0.95, "optB88-vdW": 0.98, "HSE06-D3(BJ)": 1.01, "ωB97M-V": 1.07, "spread": "0.12 eV (12%)"}, "top_eV": {"r²SCAN+rVV10": 0.16, "rev-vdW-DF2": 0.32, "optB88-vdW": 0.16, "HSE06-D3(BJ)": 0.22, "ωB97M-V": 0.25, "spread": "0.16 eV (100%)"}, "reaction_energy_with_the_by_product_in_the_gas_eV": {"r²SCAN+rVV10": 0.15, "rev-vdW-DF2": 0.23, "optB88-vdW": 0.09, "HSE06-D3(BJ)": 0.01, "ωB97M-V": 0.11, "spread": "0.22 eV (147%)"}, "desorption_barrier_of_the_by_product_eV": {"r²SCAN+rVV10": 0.78, "rev-vdW-DF2": 0.61, "optB88-vdW": 0.66, "HSE06-D3(BJ)": 0.58, "ωB97M-V": 0.68, "spread": "0.20 eV (26%)"}, "vibrations": "calculated and from the clean face and estimated", "log10_prefactor_per_second_at_400_C": 13.2}, "log10_rate_of_the_fastest_reaction_per_site_per_second": {"r²SCAN+rVV10": [-1.5, -1.2, -0.9], "rev-vdW-DF2": [-3.0, -2.3, -1.9], "optB88-vdW": [-1.5, -0.9], "HSE06-D3(BJ)": [-2.1, -1.6, -1.3], "ωB97M-V": [-2.4, -1.8, -1.5]}, "other_reactions": [{"equation": "MoOF₄ → MoOF₃* + F*", "doubts": ["Some of these results are doubtful; see the notes after them."], "r²SCAN+rVV10": {"top_eV": 0.04, "reaction_energy_eV": -0.8}, "notes_on_the_results": {"doubts": ["At 400 °C its product mostly falls back.", "Its saddle is so flat that the precursor's and the reacting atoms' vibrations show no unstable mode, so it may be only a shoulder."]}}, {"equation": "O–[C₃H₉Si]* + MoOF₄ → O–MoOF₃* + [C₃H₉Si]F, where the inhibitor's group is in square brackets", "r²SCAN+rVV10": {"top_eV": 0.71, "reaction_energy_with_the_by_product_in_the_gas_eV": -0.51}}]}}, "comparison": {"about": "These are calculated steps on ideal slabs, and no forecast of whether or where a film grows, even where the methods agree. A rule that we built on such steps called 22 of 50 published cases of selective deposition rightly (44%), where always saying “no selectivity” gets 25. What follows comes from the same states as the rates above. The precursor's uptake is how often an empty site gains it for at least a second. Where the bound molecule stays that long, every collision is assumed to count, less any that a calculated saddle before that state turns back. Otherwise it's the collisions times the chance of its likeliest reaction that leaves its central atom there. It has a range where a product can fall back or carry that atom off, or where the whole molecule, if it ignored its neighbours, would fill most sites but leaves within a second, as the further step that uses that state up takes a second or no time. Where r²SCAN+rVV10 has a by-product leave within that second, its calculated exit is the further step, and gives no range. By our own criterion the inhibitor stays where a lone molecule takes the layer's form within 100 s at 100 Pa, and then can't return to the gas within a second. A form that loses an H to a metal, or an acidic one to a bare metallic nitride's N or a metal's adsorbed O (whose hop to the metal is assumed), stays instead unless it's over 0.2 eV uphill in free energy, with that H adsorbed or gone as H₂ at 0.1 Pa, and always where we lack the H's energy. The layer is then taken to be complete, unless heat removes one of its molecules, or takes one over the top of a scission on a metal (other than a β hydrogen's), within a second, which may only thin it, and the precursor then has no rate. Nor has it where a form that wouldn't last crosses such a top, or loses one of two fragments other than H, sooner than it returns to the gas. Otherwise, where no form stays the surface is taken to be clean, though a few molecules may still break there, and where only another form does, whose layer wasn't calculated, the precursor has no rate. A layer is full by our own cut-off on what a further molecule gains, and a missing molecule's site is as it was before the inhibitor came. Further bonds, cross-links and reactions of a molecule's leftover ligands are left out, and only a few sorts of loss were searched. A form that has given off a by-product is assumed not to return, though on a hydroxylated oxide it might, by taking a neighbouring OH's proton.", "the_inhibitor's_fate": {"Mo(110)": {"note": "These leave out a possible way of decomposing, which wasn't searched.", "r²SCAN+rVV10": ["thins or decomposes", "thins or decomposes", "thins or decomposes"], "rev-vdW-DF2": ["thins or decomposes", "thins or decomposes", "thins or decomposes"], "optB88-vdW": ["thins or decomposes", "thins or decomposes", "thins or decomposes"]}, "SiO₂": {"r²SCAN+rVV10": ["stays", "is thinned by heat", "is thinned by heat"], "rev-vdW-DF2": ["stays", "is thinned by heat", "is thinned by heat"], "optB88-vdW": ["stays", "is thinned by heat", "is thinned by heat"], "HSE06-D3(BJ)": ["stays", "is thinned by heat", "is thinned by heat"], "ωB97M-V": ["stays", "is thinned by heat", "is thinned by heat"]}}, "log10_of_the_precursor's_uptake_on_Mo(110)_over_that_on_SiO₂": {"without the inhibitor": {"r²SCAN+rVV10": [0.0], "rev-vdW-DF2": [0.7, 1.5, 2.1], "optB88-vdW": [0.1, 0.8, 1.5]}}, "at_400_C": {"without the inhibitor": "By r²SCAN+rVV10, on Mo(110) the precursor is taken up by reacting (MoOF₄ → MoOF₃* + F*), at about 10^4 s⁻¹. On Mo(110) DFT didn't search for a barrier on the way to that path's start, so the rate may be too high. On SiO₂ the precursor is taken up by reacting (O–H* + MoOF₄ → O–MoOF₃* + HF), at about 10^4 s⁻¹. Its calculated uptake is within tenfold on the two by r²SCAN+rVV10 and optB88-vdW, but at least tenfold faster on Mo(110) by rev-vdW-DF2. It's over 1 s⁻¹ on both by all 3 methods."}}}